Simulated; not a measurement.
{"formula": "La6Ir2TeSe3", "space_group": "C2/m", "property": "surface energy and work function", "of": {"face": "(0 0 1)", "terminations": ["Te, with La at 0.99 Å beneath it as cut", "La, with Se at 0.39 Å beneath it as cut"]}, "method": {"name": "r²SCAN+rVV10 on a slab", "program": "dft", "known_error": "In our r²SCAN tests, work functions were 0.2 eV too low on average and up to 0.7 (37 faces of 16 crystals), and five elements' mean surface energies within 21% of measurement; compounds' are untested."}, "notes": ["The surface stress is rough: in our test on one face of a metal, it went from 0.8 to 1.9 N/m with the mesh and the thickness.", "The slab's two sides differ, so its energy and stress are their means, and any pair of numbers is in the order of the terminations.", "The slab is bare and stoichiometric. A learned potential (PET-OMat) chose its cut and starting positions, from which r²SCAN+rVV10 relaxed it, with its middle held. A reconstruction may have been missed, and no other thickness was tried.", "The values leave out spin–orbit coupling."], "structure": {"cell": {"a": 18.914, "b": 4.253, "c": 8.954, "beta": 104.97}, "sites": [["La", "4i", 0.1751, 0, 0.5732], ["La", "4i", 0.1755, 0, 0.1149], ["La", "4i", 0.485, 0, 0.7289], ["Ir", "4i", 0.3311, 0, 0.6643], ["Te", "2a", 0, 0, 0], ["Se", "2c", 0, 0, 0.5], ["Se", "4i", 0.3422, 0, 0.1606]], "relaxed_in": "r²SCAN+rVV10", "starting_structure": "a calculated one from the Alexandria database", "slab": {"atoms": 24, "thickness_A": 17.3, "surface_cell": {"a": 4.25, "b": 9.69, "gamma": 77.3}}}, "values": {"mean_surface_energy_J_per_m2": 1.02, "work_function_eV": [4.41, 2.86], "mean_tensile_surface_stress_averaged_over_directions_N_per_m": 0.4, "outer_atoms_move_out_from_slab_middle_A": [{"Te": 0.18}, {"La": -0.19}]}, "ground_state": {"method": "r²SCAN+rVV10", "program": "dft", "energy_above_hull_meV_per_atom": 22, "magnetic_order": "none"}, "notes_on_the_results": {"notes": ["The cut breaks 9.9 La–Se (3.21 Å) and 7.5 La–Te (3.18 to 3.21 Å) bonds per nm², for the two new faces together.", "Another cut of this face gives 0.96 J/m²."]}, "run_times": {"this_property": ["The learned potential PET-OMat, first guess at the structure, which DFT may not use (12 atoms): 11 s on 4 vCPUs (AMD EPYC).", "The learned potential PET-OMat, screening and relaxations of candidate slabs, 3 runs (at most 112 atoms): from 40 s (1 face) to 4.9 min (16 faces) on 16 vCPUs (AMD EPYC), summing to 6.4 min.", "r²SCAN+rVV10 relaxation in a fixed cell, 4 runs (cell with vacuum): from 2.1 min (24 atoms, 45 k-points, 5 steps) to 4.4 min (48 atoms, 20 k-points, 5 steps) on 16 vCPUs (Intel Xeon), summing to 12 min.", "r²SCAN+rVV10 single point, 8 runs: from 79 s (24 atoms, 91 k-points, cell with vacuum) to 4.4 min (48 atoms, 42 k-points, cell with vacuum) on 16 vCPUs, summing to 19 min.", "Together these used 10 vCPU-hours.", "These runs were for 4 cuts of its faces together."]}}